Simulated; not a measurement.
{"formula": "Cd3(TeO3)2Cl2", "space_group": "C2/m", "property": "electric field gradients and quadrupole couplings", "method": {"name": "r²SCAN+rVV10", "program": "dft", "known_error": "In our tests on 74 crystals, 83 quadrupole couplings of various elements lay typically 10% from the measured ones, and within 25% four times in five, though small ones can be far off."}, "notes": ["The gradients are for atoms at rest. Vzz is the tensor's principal value of largest size. A coupling is the size of eQVzz/h, for the isotope's tabulated quadrupole moment Q (Stone, IAEA, INDC(NDS)-0833, 2021). A site's number counts its element's sites in the structure's order.", "Spin–orbit coupling is left out, which can move the gradients at and beside Te. In our tests it moved some heavy elements' by next to nothing, and Bi's in Bi₂Se₃ by over half.", "The remaining notes are on the crystal's structure and ground state.", "The gap in r²SCAN+rVV10 is typically 20 to 30% too narrow, by our tests."], "caution": "Some of these results are doubtful; see the notes after them.", "values": {"sites": {"Cd1": {"Vzz_1e21_V_per_m2": 19.8, "asymmetry": 0.87}, "Cd2": {"Vzz_1e21_V_per_m2": 8.06, "asymmetry": 0.66}, "Te": {"Vzz_1e21_V_per_m2": -42.2, "asymmetry": 0.26}, "Cl": {"Vzz_1e21_V_per_m2": -5.13, "asymmetry": 0.36, "Vzz_axis": "along b", "isotope": "35Cl", "quadrupole_coupling_size_MHz": 10.1, "highest_NQR_line_MHz": 5.17}, "O1": {"Vzz_1e21_V_per_m2": 10.2, "asymmetry": 0.34, "isotope": "17O", "quadrupole_coupling_size_MHz": 6.33, "highest_NQR_line_MHz": 1.86}, "O2": {"Vzz_1e21_V_per_m2": 10.7, "asymmetry": 0.67, "isotope": "17O", "quadrupole_coupling_size_MHz": 6.63, "highest_NQR_line_MHz": 1.85}}}, "structure": {"cell": {"a": 10.183, "b": 6.916, "c": 7.638, "beta": 116.83}, "sites": [["Cd", "2a", 0, 0, 0], ["Cd", "4i", 0.4677, 0, 0.2176], ["Te", "4i", 0.1522, 0, 0.7151], ["Cl", "4i", 0.2983, 0, 0.3947], ["O", "4i", 0.3525, 0, 0.8794], ["O", "8j", 0.0825, 0.1866, 0.8322]], "relaxed_in": "r²SCAN+rVV10", "starting_structure": "a calculated one, made by putting other elements into a structure from the Materials Project or the Crystallography Open Database and relaxing it with the learned potential PET-OMat"}, "ground_state": {"method": "r²SCAN+rVV10", "program": "dft", "energy_above_hull_meV_per_atom": 52, "magnetic_order": "none"}, "notes_on_the_results": {"notes": ["By Löwdin's projections, Cl's p orbital along the axis of Vzz holds 1.95 electrons, and the two across it 1.88 each on average. These counts move charge from anions to cations, so they compare only between sites with like neighbours, and to about 0.03 electron. In our tests an imbalance of under 0.2 electron followed the gradient poorly.", "Where the asymmetry is near 1, Vzz's sign and axis say little.", "The remaining notes are on the crystal's structure and ground state.", "The crystal's relaxation moved far from the starting structure.", "The crystal's strongest bonds, judged by their lengths, formed layers before its relaxation, and now form a three-dimensional network."]}, "run_times": {"this_property": ["r²SCAN+rVV10 single point with electric field gradients (13 atoms, 160 k-points): 13 s on 16 vCPUs (Intel Xeon).", "r²SCAN+rVV10 single point (13 atoms, 160 k-points): 13 s on 16 vCPUs (Intel Xeon).", "Together these used 6.9 vCPU-minutes."]}}